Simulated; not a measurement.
{"formula": "Na2MgMn2O6", "space_group": "C2/m", "property": "relaxed structure and formation energy", "method": {"name": "r²SCAN+U (U = 1.7 eV on Mn)", "program": "dft", "known_error": "On oxides and halides with a U in our tests, it missed measured formation enthalpies by 0.03 eV per atom and volumes by 1% on average. Its competing phases and elements may have used any of our builds. Put on one zero, their energies agreed within 0.13 meV per atom in nine of ten, but about one magnetic run in fifty ended in another state."}, "notes": ["A learned potential took the relaxation's first steps, and DFT finished it. No distortion of lower symmetry was looked for, except any that an order of spins or orbitals brings, so the crystal may be unstable against one.", "The hull is built from a list of measured and predicted phases of these elements, in the same method. Most of those were relaxed by a learned potential and then loosely by DFT, which in a few left the potential's cell as it was.", "The energies of the metals with a U, and of O₂, F₂ and Cl₂, each have a shift that is fitted to measured formation enthalpies.", "A label such as O1 counts that element's sites, in the structure's order.", "The formation energy is relative to bcc Na, hcp Mg, Mn's fitted energy and O₂'s fitted energy.", "Our list of phases has no other structure of this formula, so none was compared.", "In our tests on oxides, the gap in r²SCAN with a U missed measured ones by 0.5 eV on average, and was about as often too wide as too narrow.", "r²SCAN+U can choose the wrong magnetic order, or give one to a crystal that really has none."], "caution": "Some of these results are doubtful; see the notes after them.", "structure": {"cell": {"a": 5.003, "b": 8.765, "c": 5.662, "beta": 106.68}, "sites": [["Na", "4g", 0, 0.1632, 0], ["Mg", "2c", 0, 0, 0.5], ["Mn", "4h", 0, 0.3347, 0.5], ["O", "4i", 0.2886, 0, 0.3124], ["O", "8j", 0.2353, 0.1794, 0.6878]], "relaxed_in": "r²SCAN+U (U = 1.7 eV on Mn)", "before_relaxation": {"source": "a guess, made by putting other elements into another crystal's structure, and relaxing or resizing it with learned potentials", "space_group": "C2/m", "cell": {"a": 4.98, "b": 8.729, "c": 5.689, "beta": 106.74}, "sites": [["Na", "4g", 0, 0.1634, 0], ["Mg", "2c", 0, 0, 0.5], ["Mn", "4h", 0, 0.3347, 0.5], ["O", "4i", 0.2888, 0, 0.3123], ["O", "8j", 0.2358, 0.1795, 0.6876]]}}, "values": {"formation_energy_eV_per_atom": -2.186, "energy_above_hull_meV_per_atom": 0, "band_gap_eV": 2.51, "gap_is_direct": false, "least_direct_gap_eV": 2.73, "density_g_per_cm3": 3.86, "volume_Å3_per_atom": 10.81, "magnetic_order": "ferromagnetic", "kind_of_order_is_decided_in_this_method": false, "net_moment_μB_per_formula_unit": 6.0, "dimensions_of_bonding": 3, "is_polar": false, "nearest_neighbours_Å": {"Mn–O": 1.91, "Mg–O": 2.02, "Na–O": 2.33}, "neighbours": {"Na": "6 O (2 at 2.33, 2 at 2.39 and 2 at 2.41 Å)", "Mg": "6 O (2 at 2.02 and 4 at 2.07 Å) [MgO₆ octahedron, angles 81 to 99°]", "Mn": "6 O (2 at 1.91, 2 at 1.92 and 2 at 1.93 Å) [MnO₆ octahedron, angles 81 to 96°]", "O1": "2 Mn at 1.92 Å, 1 Mg at 2.02 Å and 2 Na at 2.41 Å", "O2": "2 Mn at 1.91 and 1.93 Å, 1 Mg at 2.07 Å and 2 Na at 2.33 and 2.39 Å"}, "shortest_distances_of_other_pairs_Å": {"Na–Na": 2.86, "Mg–Mn": 2.89, "Mn–Mn": 2.9, "Na–Mg": 3.17, "Na–Mn": 3.19}, "lowest_mixture_of_other_formulas": [{"formula": "Na2Mn3O7", "space_group": "P-1", "share_of_atoms": 0.455, "formation_energy_eV_per_atom": -1.953, "structure_is_from": "the Materials Project"}, {"formula": "Na2MnO3", "space_group": "C2/m", "share_of_atoms": 0.318, "formation_energy_eV_per_atom": -1.938, "structure_is_from": "the Materials Project"}, {"formula": "Mg6MnO8", "space_group": "Fm-3m", "share_of_atoms": 0.227, "formation_energy_eV_per_atom": -2.85, "structure_is_from": "the Materials Project"}], "energy_above_that_mixture_meV_per_atom": -34}, "notes_on_the_results": {"notes": ["Through its 6 O, Na shares edges with 3 Na, 2 Mg and 4 Mn, and corners with 2 Mg and 4 Mn. Through its 6 O, Mg shares edges with 4 Na and 6 Mn, and corners with 4 Na. Through its 6 O, Mn shares edges with 4 Na, 3 Mg and 3 Mn, and corners with 4 Na.", "The relaxed crystal is itself among the listed phases, one built by analogy with a form of Na₂MgPt₂O₆.", "The magnetic order is undecided, since the lowest states are too close to rank with confidence.", "The gap depends on the order: in r²SCAN+U and on the same k-points, another state, with opposed spins and no net moment, has a gap that is 0.13 eV wider.", "Occupations of the d shells' natural orbitals, out of 1 for each spin, with U = 1.7 eV on Mn: Mn, majority 0.99 × 3, 0.50 × 2 and minority 0.33, 0.32, 0.12 × 2, 0.11.", "The band gap is indirect, from the zone-boundary point k = (0, 1, 0) to a point near k = (0.69, 0, −0.32). Both edges of the gap belong to the majority spin. The least direct gap within one spin lies at a point near k = (0.21, 1, 0.24). Here k is in the reciprocal axes of the conventional cell."]}, "run_times": {"relaxation_and_ground_state": ["The learned potential PET-OMat, first guess at the structure, which DFT may not use (11 atoms): 8 s on 4 vCPUs (Intel Xeon).", "r²SCAN+U single point, 14 runs: from 7 s (11 atoms, 48 k-points, spin-polarised, light settings) to 19 s (11 atoms, 100 k-points, spin-polarised) on 4 vCPUs (Intel Xeon), summing to 3.1 min.", "r²SCAN+U single point, 5 runs (spin-polarised): from 5 s (22 atoms, 32 k-points, light settings) to 19 s (11 atoms, 360 k-points) on 16 vCPUs, summing to 58 s.", "r²SCAN+U relaxation (11 atoms, 100 k-points, spin-polarised, 7 steps): 10 s on 16 vCPUs (Intel Xeon).", "r²SCAN+U single point with band energies, 3 runs (11 atoms, 360 k-points, spin-polarised): from 12 s (bands at 16 k-points) to 17 s (bands at 151 k-points) on 16 vCPUs (AMD EPYC), summing to 41 s.", "Together these used 42 vCPU-minutes."]}}